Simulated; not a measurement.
{"formula": "Pd3Ge", "space_group": "Cmcm", "property": "orbital make-up of the electronic states", "method": {"name": "r²SCAN, with Löwdin's projections of the states", "program": "our DFT code", "known_error": "In our tests on 61 crystals, our DFT code and VASP agreed within 0.05 eV on a centre and 1 point on a share nine times in ten, but another choice of orbitals often changes a share by 10 to 60% of itself, and typically moves a centre by 0.1 eV, or by 0.3 for an early metal's d and 0.7 for a metal's p."}, "notes": ["Our DFT code projects the states on free atoms' orbitals, made orthogonal by Löwdin's method, and our own script averages over energy, so counts and shares are approximate.", "A shell's centre is the mean energy of the middle 80% of its filled states, over all its element's atoms, and its marks are the means around their 10% and 90% points. Its count includes its share of the bonds, so a formally empty shell has one too.", "Energies are from the Fermi level, and states are counted down to −12 eV, or −17 for Ge 4s and Ge 4p. A shell may have gaps between its marks, so its centre is a mean and needn't be a level. Weight in a distant band can pull a mark far out, and the centre too.", "Densities of states are of both spins, and are converged to about 5%, except beside narrow peaks and in dips. Those at the Fermi level are averaged over about 0.1 eV, so beside a steep edge they take in its tail.", "The rest of the states lies in shells that aren't named, such as most elements' outer s, or in no orbital, as between the atoms. Most metals' empty p shells aren't projected on, so their neighbours' counts and shares take in part of that weight."], "caution": "The crystal's structure or ground state is in some doubt; see the notes after the results.", "structure": {"cell": {"a": 3.026, "b": 10.401, "c": 7.607}, "sites": [["Pd", "4c", 0, 0.0452, 0.25], ["Pd", "8f", 0, 0.3662, 0.0523], ["Ge", "4c", 0, 0.7386, 0.25]], "relaxed_in": "r²SCAN", "starting_structure": "a calculated one from the Alexandria database"}, "values": {"filled_shells": {"Pd 4d": {"electrons_per_atom": 9.3, "centre_eV": -2.96, "lower_mark_eV": -5.0, "upper_mark_eV": -1.2}, "Ge 4s": {"electrons_per_atom": 1.4, "centre_eV": -9.59, "lower_mark_eV": -11.3, "upper_mark_eV": -2.6}, "Ge 4p": {"electrons_per_atom": 2.6, "centre_eV": -4.59, "lower_mark_eV": -6.7, "upper_mark_eV": -1.1}}, "states_at_the_fermi_level_per_eV_per_atom": 0.46, "mean_states_per_eV_per_atom_in_ranges_from_the_fermi_level": {"−1.5 to 0 eV": 0.92, "−0.3 to 0 eV": 0.41, "0 to 0.3 eV": 0.37, "0 to 1.5 eV": 0.33}, "shares_at_the_fermi_level_percent": {"Pd 4d": 56, "Ge 4p": 24, "Ge 4s": 6, "the rest": 15}, "states_at_the_fermi_level_per_eV_per_atom_of_its_element": {"Pd 4d": 0.34, "Ge 4s": 0.1, "Ge 4p": 0.43}}, "ground_state": {"method": "r²SCAN", "program": "our DFT code", "energy_above_hull_meV_per_atom": 33, "magnetic_order": "none"}, "notes_on_the_results": {"notes": ["Within 1.5 eV of the Fermi level the density of states, per eV and atom and averaged over about 0.1 eV, is highest (1.75) at the lower end of that range. Within 1.5 eV of the Fermi level it is lowest (0.24) at the upper end of that range.", "The remaining notes are on the crystal's structure and ground state.", "The crystal lies 33 meV per atom above another structure of this formula, one built by analogy with a form of Pd₃Si, in space group Pnma."]}, "run_times": {"this_property": ["Our DFT code, r²SCAN single point with density of states (8 atoms, 720 k-points, 4,761-point k-mesh for the density of states): 32 s on 16 vCPUs (AMD EPYC)."]}}